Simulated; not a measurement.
{"formula": "Sr3As4", "space_group": "Fdd2", "property": "point defect", "of": {"defect": "C on As's site", "site": ["As", "16b", 0.0859, 0.4978, 0.001]}, "method": {"name": "HSE06 supercell at one k-point, with the atoms held where r²SCAN+rVV10 left them after a search in PBEsol, and corrected for its size", "program": "VASP 6.6.1, with our DFT code for the band gap and the permittivities, and pydefect 0.10.1 for the correction", "known_error": "Only two deep acceptors' levels were checked, which were 0.06 and 0.13 eV deeper than measured."}, "notes": ["Charges from +1 to −1 were calculated, in a supercell of 56 atoms whose images lie 12.0 Å apart. There, at one mean-value k-point, away from Γ, VASP relaxed eleven defect structures with PBEsol, and then, with r²SCAN+rVV10, the best at each charge that the defect held. A relaxation stops, often at its first step in the second functional, once it is predicted to gain under 4 meV more in the first or 8 meV in the second, and that gain is counted. One that runs out of steps may have up to 50 meV left. The size correction (after Kumagai and Oba) uses a static permittivity of 13.5 to 18.7 by axis. Of two sites it is on the one that is lowest at a charge of −1, by 0.42 eV in PBEsol. Its other charges were started only there, and on another site its levels may differ.", "Only the nearest neighbours are listed, so longer bonds may be left out."], "caution": "The crystal's structure or ground state is in some doubt; see the notes after the results.", "structure": {"cell": {"a": 14.845, "b": 17.854, "c": 5.975}, "sites": [["Sr", "8a", 0, 0, 0], ["Sr", "16b", 0.002, 0.1672, 0.4745], ["As", "16b", 0.0859, 0.3299, 0.4811], ["As", "16b", 0.0859, 0.4978, 0.001]], "relaxed_in": "r²SCAN+rVV10", "starting_structure": "a measured one from the Crystallography Open Database"}, "values": {"host_band_gap_eV": 1.14, "stable_charges": [1, 0, -1], "transition_levels": [{"charges": "+1/0", "above_valence_band_eV": 0.7, "below_conduction_band_eV": 0.44}, {"charges": "0/-1", "above_valence_band_eV": 1.03, "below_conduction_band_eV": 0.12}]}, "ground_state": {"method": "r²SCAN+rVV10", "program": "our DFT code", "energy_above_hull_meV_per_atom": 0, "magnetic_order": "none"}, "notes_on_the_results": {"notes": ["VASP then ran HSE06 on four of the defect's structures and on the perfect cell, with the atoms held. Those are the states that were stable in r²SCAN or might become so, and the hybrid hasn't tested any other charge. The valence-band top is the perfect cell's highest level, moved by r²SCAN's step from its k-point to the true top, and the gap of 1.1 eV is HSE06's by our DFT code.", "As the Fermi level rises through the gap, the defect's charge goes from +1 to 0, then −1. (+1/0) lies 0.70 eV above the valence-band top and 0.44 eV below the conduction-band bottom. (0/−1) lies 1.03 eV above the valence-band top and 0.12 eV below the conduction-band bottom.", "Counting from the valence-band top, the study from r²SCAN+rVV10's energies, in the same gap, has (+1/0) at 0.62 eV; (0/−1) at 0.93 eV.", "At a charge of −1, it has 2 As at 2.00 to 2.09 Å, where As had 2 As at 2.47 to 2.55 Å, and lies 0.4 Å off the site. At a charge of 0, with one unpaired electron and 56% of the atoms' spin on one C, it has 2 As at 1.94 Å, where As had 2 As at 2.47 to 2.55 Å, and lies 0.6 Å off the site. At a charge of +1, it has 2 As at 1.88 Å, where As had 2 As at 2.47 to 2.55 Å, and lies 0.8 Å off the site.", "The remaining notes are on the crystal's structure and ground state.", "At its size, the gap in r²SCAN+rVV10 is typically 20 to 40% too narrow, by our tests, and can be under half the real one."]}, "run_times": {"this_property": ["Our DFT code, r²SCAN single point, 2 runs (14 atoms): 14 s (24 k-points) and 41 s (160 k-points) on 4 vCPUs (AMD EPYC).", "Our DFT code, r²SCAN single point with band energies (14 atoms, 81 k-points, bands at 89 k-points): 86 s on 16 vCPUs (Intel Xeon).", "Our DFT code, r²SCAN single point with band energies, 2 runs (14 atoms): 36 s (75 k-points, bands at 4 k-points) and 38 s (81 k-points, bands at 18 k-points) on 4 vCPUs (AMD EPYC).", "Our DFT code, HSE06 single point with band energies (14 atoms, 45 k-points, bands at 3 k-points): 6.7 min on 16 vCPUs (Intel Xeon).", "Our DFT code, r²SCAN DFPT Γ-point phonons, permittivity and Born charges with their ground state (14 atoms, 81 k-points, further k-points of its own for the field's response): 3.0 min on 16 vCPUs (AMD EPYC).", "pydefect, finite-size charge corrections, 22 runs: 2 to 4 s each on 4 vCPUs, summing to 54 s.", "Its runs, timed or not, include those on the perfect crystal, and the semilocal search for the defect's structures."]}}